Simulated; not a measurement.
{"formula": "Li2C6H4O8S2·2H2O", "space_group": "P-1", "property": "point defect", "of": {"defect": "N on O's site", "site": ["O", "2i", 0.11, 0.8623, 0.6471]}, "method": {"name": "DD-RSH-CAM supercell at one k-point, with the atoms held where r²SCAN+rVV10 left them after a search in PBEsol, and corrected for its size", "program": "VASP 6.6.1, with our DFT code for the band gap and the permittivities, and pydefect 0.10.1 for the correction", "known_error": "Four deep acceptors' levels were 0.4 to 1.2 eV deeper than measured."}, "notes": ["Charges from +1 to −1 were calculated, in a supercell of 112 atoms whose images lie 10.6 Å apart. There, at one mean-value k-point, away from Γ, VASP relaxed eleven defect structures with PBEsol, and then, with r²SCAN+rVV10, the best at each charge that the defect held. A relaxation stops, often at its first step in the second functional, once it is predicted to gain under 4 meV more in the first or 8 meV in the second, and that gain is counted. One that runs out of steps may have up to 50 meV left. The size correction (after Kumagai and Oba) uses a static permittivity of 4.0 to 4.9 by axis. Of three sites it is on the one that is lowest at a charge of −1, by 0.55 and 0.56 eV in PBEsol. Its other charges were started only there, and on another site its levels may differ. Of the five sites that O has, only three were calculated.", "VASP then ran DD-RSH-CAM on four of the defect's structures and on the perfect cell, with the atoms held. Those are the states that were stable in r²SCAN or might become so, and the hybrid hasn't tested any other charge. The valence-band top is the perfect cell's highest level, moved by r²SCAN's step from its k-point to the true top, and the gap of 6.1 eV is DD-RSH-CAM's by our DFT code. DD-RSH-CAM's share of exact exchange falls from 100% at short range to 38% at long range, which is the inverse of the crystal's electronic permittivity, and is half way between at 0.4 Å.", "Only the nearest neighbours are listed, so longer bonds may be left out.", "The remaining notes are on the crystal's structure and ground state.", "The gap in r²SCAN+rVV10 is typically 20 to 30% too narrow, by our tests."], "caution": "Some of these results are doubtful; see the notes after them.", "structure": {"cell": {"a": 4.686, "b": 7.057, "c": 8.341, "alpha": 92.62, "beta": 95.51, "gamma": 101.29}, "sites": [["Li", "2i", 0.1804, 0.3529, 0.4726], ["H", "2i", 0.0032, 0.0753, 0.2818], ["H", "2i", 0.2344, 0.9757, 0.6078], ["H", "2i", 0.3348, 0.8078, 0.9541], ["H", "2i", 0.3718, 0.7324, 0.6853], ["C", "2i", 0.4065, 0.6729, 0.9729], ["C", "2i", 0.4048, 0.5984, 0.1241], ["C", "2i", 0.5022, 0.5744, 0.8471], ["O", "2i", 0.11, 0.8623, 0.6471], ["O", "2i", 0.0796, 0.5903, 0.3586], ["O", "2i", 0.1892, 0.8893, 0.2162], ["O", "2i", 0.4387, 0.2068, 0.5987], ["O", "2i", 0.5074, 0.641, 0.6972], ["S", "2i", 0.298, 0.7291, 0.2853]], "relaxed_in": "r²SCAN+rVV10", "starting_structure": "a measured one from the Crystallography Open Database"}, "values": {"host_band_gap_eV": 6.11, "stable_charges": [1, 0, -1], "further_charges_may_be_stable": true, "transition_levels": [{"charges": "+1/0", "above_valence_band_eV": 0.58, "below_conduction_band_eV": 5.53}, {"charges": "0/-1", "above_valence_band_eV": 2.7, "below_conduction_band_eV": 3.4}]}, "ground_state": {"method": "r²SCAN+rVV10", "program": "our DFT code", "energy_above_hull_meV_per_atom": 126, "magnetic_order": "none"}, "notes_on_the_results": {"notes": ["As the Fermi level rises through the gap, the defect's charge goes from +1 to 0, then −1. (+1/0) lies 0.58 eV above the valence-band top and 5.53 eV below the conduction-band bottom. (0/−1) lies 2.70 eV above the valence-band top and 3.40 eV below the conduction-band bottom.", "Counting from the valence-band top, the study from r²SCAN+rVV10's energies, in HSE06's gap of 4.2 eV, has (0/−1) at 2.31 eV. That puts (0/−1) 1.87 eV below HSE06's conduction-band bottom. That study's energy at a charge of 0 isn't plain r²SCAN's, whose self-interaction tends to spread a carrier. The trapped hole's energy is taken from its orbital, as calculated in the same structure without that carrier.", "At a charge of −1, it has 3 H at 1.02 Å, where O had 2 H at 0.98 Å. At a charge of 0, with one unpaired electron and 62% of the atoms' spin on one O and two C, it has 3 H at 1.02 Å, where O had 2 H at 0.98 Å. At a charge of +1, it has 2 H at 1.03 Å, where O had 2 H at 0.98 Å, and lies 1.0 Å off the site, and 2 H atoms have moved 0.6 to 0.8 Å off their sites.", "At a charge of −1, DD-RSH-CAM leaves a force of 1.7 eV/Å, net of any in the perfect cell, on an atom, so that state might gain up to some tenths of an eV by relaxing. With self-interaction taken out, the study in r²SCAN traps a hole 2.31 eV from the valence-band top, at a charge of 0. Methods can differ by half an eV or more on such a carrier, even on one structure.", "No starting structure put a second hole into the first one's distortion, so a state with two may lie lower than any here, which would deepen its level or add one.", "In the study in r²SCAN, the last hole at a charge of +1 is bound hardly more deeply, if at all, than one that traps itself in the perfect crystal, which gains 0.73 eV with its self-interaction avoided. So it may belong or pass to the host, and that charge may not be stable. In our tests on nine oxides of Zn, Cd or main-group metals, DD-RSH-CAM's gap was always wider than the measured one, by 0.7 eV on average. So this gap may be too wide, and levels may lie nearer one edge or both than is given."]}, "run_times": {"this_property": ["Our DFT code, r²SCAN DFPT permittivity and Born charges with their ground state (28 atoms, 40 k-points, further k-points of its own for the field's response): 17 s on 16 vCPUs (AMD EPYC).", "Our DFT code, RPA@r²SCAN dielectric matrix at one q-point with its ground state (28 atoms, 2 k-points, 1,121 empty bands, 150 eV screening cutoff): 25 s on 16 vCPUs (Intel Xeon).", "Our DFT code, DD-RSH-CAM single point (28 atoms, 24 k-points): 62 s on 16 vCPUs (Intel Xeon).", "Our DFT code, DD-RSH-CAM's screened stand-in single point with band energies (28 atoms, 24 k-points, bands at 2 k-points): 3.4 min on 16 vCPUs (Intel Xeon).", "Our DFT code, r²SCAN single point, 2 runs (28 atoms): 6 s (40 k-points) and 15 s (160 k-points) on 16 vCPUs (AMD EPYC).", "Our DFT code, r²SCAN single point with band energies, 2 runs (28 atoms, 40 k-points): 10 s (bands at 23 k-points) and 15 s (bands at 141 k-points) on 16 vCPUs (AMD EPYC).", "Our DFT code, HSE06 single point with band energies (28 atoms, 24 k-points, bands at 2 k-points): 47 s on 16 vCPUs (AMD EPYC).", "Our DFT code, r²SCAN single point with band energies (28 atoms, 72 k-points, bands at 4 k-points): 14 s on 16 vCPUs (Intel Xeon).", "Our DFT code, r²SCAN DFPT Γ-point phonons, permittivity and Born charges with their ground state (28 atoms, 40 k-points, further k-points of its own for the field's response): 99 s on 16 vCPUs (Intel Xeon).", "pydefect, finite-size charge corrections, 27 runs: 2 to 4 s each on 4 vCPUs, summing to 77 s.", "Its runs, timed or not, include those on the perfect crystal, and the semilocal search for the defect's structures."]}}